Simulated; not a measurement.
{"formula": "In3AsP2", "space_group": "Cc", "property": "spin–orbit splittings at the band edges", "method": {"name": "r²SCAN with spin–orbit coupling", "program": "dft", "known_error": "In our tests on 11 semiconductors with no atom heavier than tellurium, r²SCAN's split-off energies were typically 5% under the measured ones (in Carrier and Wei, arXiv:cond-mat/0403409), while its gaps are usually too narrow, and its spin splittings have had only one test against measurement (Sakano et al., arXiv:1205.3005)."}, "notes": ["The bands, and so the gap, were made self-consistent with spin–orbit coupling, with no atom moved."], "caution": "The crystal's structure or ground state is in some doubt; see the notes after the results.", "values": {"r²SCAN_gap_without_the_coupling_eV": 0.77, "r²SCAN_gap_with_the_coupling_eV": 0.71, "valence_top_at": "Γ", "conduction_bottom_at": "Γ", "valence_split_off_energy_eV": 0.18, "valence_spin_splitting_meV": 0, "valence_spin_splitting_coefficient_α_eV_Å": "under 0.05", "conduction_spin_splitting_meV": 0, "conduction_spin_splitting_coefficient_α_eV_Å": "under 0.05"}, "structure": {"cell": {"a": 7.286, "b": 12.624, "c": 7.284, "beta": 109.45}, "sites": [["In", "4a", 0, 0.083, 0], ["In", "4a", 0.0097, 0.2459, 0.5008], ["In", "4a", 0.0118, 0.4124, 0.0086], ["As", "4a", 0.3821, 0.0842, 0.1275], ["P", "4a", 0.3819, 0.2517, 0.6285], ["P", "4a", 0.3825, 0.417, 0.1282]], "relaxed_in": "r²SCAN+rVV10", "starting_structure": "a calculated one from the Alexandria database"}, "ground_state": {"method": "r²SCAN+rVV10", "program": "dft", "energy_above_hull_meV_per_atom": 2, "magnetic_order": "none"}, "notes_on_the_results": {"notes": ["Without the coupling, the valence edge at Γ has three levels within 16 meV. With it, the second pair of levels there lies 11 meV lower than the first, and the third 185 meV lower. That fits one threefold level which the crystal field has split, with a split-off energy of 179 meV, though the levels' orbitals weren't examined.", "Without the coupling, the conduction edge isn't a threefold level that lies clear of the other bands, so it gets no split-off energy.", "Spins at the valence edge: the band's two branches lie within 1 meV of each other. Near Γ they have no splitting that is linear in k, or one with a coefficient under 0.05 eV Å.", "Spins at the conduction edge: the band's two branches lie within 1 meV of each other. Near Γ they have no splitting that is linear in k, or one with a coefficient under 0.05 eV Å.", "The remaining notes are on the crystal's structure and ground state.", "At its size, the gap in r²SCAN+rVV10 is typically 20 to 40% too narrow, by our tests, and can be under half the real one."]}, "run_times": {"this_property": ["r²SCAN single point, 2 runs (12 atoms): 7 s (36 k-points) and 27 s (5×5×5 k-mesh) on 4 vCPUs.", "r²SCAN single point with band energies (12 atoms, 80 k-points, bands at 129 k-points): 39 s on 4 vCPUs (AMD EPYC 9R45).", "r²SCAN single point with band energies (12 atoms, 80 k-points, bands at 5 k-points): 8 s on 16 vCPUs (Intel Xeon).", "r²SCAN+SOC single point with band energies (12 atoms, 60 k-points, with a search for the band edges over many further k-points): 57 s on 16 vCPUs (AMD EPYC).", "Together these used 22 vCPU-minutes."]}}